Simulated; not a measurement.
{"formula": "Cr4SnS8", "space_group": "F-43m", "property": "effective masses", "method": {"name": "r²SCAN without spin–orbit coupling or phonons, as the bare bands' conductivity masses, averaged over each edge's carriers at 300 K", "program": "The DFT code and BoltzTraP2 26.3.1", "known_error": "We have no test on magnets, whose masses depend strongly on the functional."}, "notes": ["The distance to the next band is the least at one k-point, among the states within 0.1 eV of the edge.", "The masses are averaged over magnetic domains.", "The moments are held in their order, which a real crystal may have lost at 300 K. Another order, even of nearly the same energy, can halve or double a heavy mass.", "The remaining notes are on the crystal's structure and ground state.", "r²SCAN can choose the wrong magnetic order, or give one to a crystal that really has none."], "caution": "Some of these results are doubtful; see the notes after them.", "values": {"electron_mass_mₑ": 0.32, "electron_density_of_states_mass_mₑ": 0.33, "effective_density_of_conduction_states_at_300_K_per_cm3": 4.8e+18, "distance_to_the_next_conduction_band_of_its_spin_eV": 0.9, "hole_mass_mₑ": 2.8, "hole_density_of_states_mass_mₑ": 7.5, "effective_density_of_valence_states_at_300_K_per_cm3": 5.2e+20, "distance_to_the_next_valence_band_of_its_spin_eV": 0.07}, "structure": {"cell": {"a": 10.074}, "sites": [["Cr", "16e", 0.3849, 0.3849, 0.3849], ["Sn", "4a", 0, 0, 0], ["S", "16e", 0.1388, 0.1388, 0.1388], ["S", "16e", 0.6169, 0.6169, 0.6169]], "relaxed_in": "r²SCAN", "starting_structure": "a calculated one from the Alexandria database"}, "ground_state": {"method": "r²SCAN", "program": "dft", "energy_above_hull_meV_per_atom": 16, "magnetic_order": "antiferromagnetic"}, "notes_on_the_results": {"notes": ["HSE06 puts a band edge in another valley, so the masses may differ from these.", "The gap of these bands, 0.34 eV, is well under HSE06's, 0.90, but HSE06 can overstate the gaps of such compounds, so either may be the nearer.", "The real crystal may be a metal, without these band edges.", "The magnetic cell is twice as large as the crystal's primitive cell. That folds the bands, so the next band can be the same one, brought from another wavevector.", "The remaining notes are on the crystal's structure and ground state.", "In its magnetic order, a distortion strains the crystal by up to 0.7% and shifts atoms by up to 0.06 Å, which is averaged out in the structure that is given.", "Without a U, the gap in r²SCAN of a compound with moments on an open d shell can be several times too narrow."]}, "run_times": {"this_property": ["r²SCAN single point with band energies, 7 runs (26 atoms, 256 k-points, spin-polarised): from 30 s (bands at 1 k-point) to 4.6 min (bands at 320 k-points) on 16 vCPUs (AMD EPYC), summing to 16 min.", "BoltzTraP2, band interpolation and Boltzmann transport (26 atoms, 10 bands, 420 irreducible k-points): 8 s on 4 vCPUs (AMD EPYC).", "Together these used 4.2 vCPU-hours."]}}